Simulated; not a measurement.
{"formula": "Au5Ga", "space_group": "P2_1/m", "property": "orbital make-up of the electronic states", "method": {"name": "r²SCAN, with Löwdin's projections of the states", "program": "our DFT code", "known_error": "In our tests on 61 crystals, our DFT code and VASP agreed within 0.05 eV on a centre and 1 point on a share nine times in ten, but another choice of orbitals often changes a share by 10 to 60% of itself, and typically moves a centre by 0.1 eV, or by 0.3 for an early metal's d and 0.7 for a metal's p."}, "notes": ["Our DFT code projects the states on free atoms' orbitals, made orthogonal by Löwdin's method, and our own script averages over energy, so counts and shares are approximate.", "A shell's centre is the mean energy of the middle 80% of its filled states, over all its element's atoms, and its marks are the means around their 10% and 90% points. Its count includes its share of the bonds, so a formally empty shell has one too.", "Energies are from the Fermi level, and states are counted down to −12 eV, or −17 for Ga 4s and Ga 4p. A shell may have gaps between its marks, so its centre is a mean and needn't be a level. Weight in a distant band can pull a mark far out, and the centre too.", "Densities of states are of both spins, and are converged to about 5%, except beside narrow peaks and in dips. Those at the Fermi level are averaged over about 0.1 eV, so beside a steep edge they take in its tail.", "These states are calculated without spin–orbit coupling, which would split Au 5d."], "caution": "Some of these results are doubtful; see the notes after them.", "values": {"filled_shells": {"Au 5d": {"electrons_per_atom": 9.7, "centre_eV": -4.58, "lower_mark_eV": -6.5, "upper_mark_eV": -2.7}, "Ga 4s": {"electrons_per_atom": 1.5, "centre_eV": -6.61, "lower_mark_eV": -9.5, "upper_mark_eV": -0.9}, "Ga 4p": {"electrons_per_atom": 2.4, "centre_eV": -4.39, "lower_mark_eV": -7.5, "upper_mark_eV": -0.7}}, "states_at_the_fermi_level_per_eV_per_atom": 0.25, "mean_states_per_eV_per_atom_in_ranges_from_the_fermi_level": {"−1.5 to 0 eV": 0.3, "−0.3 to 0 eV": 0.25, "0 to 0.3 eV": 0.27, "0 to 1.5 eV": 0.29}, "shares_at_the_fermi_level_percent": {"Au 5d": 26, "Ga 4p": 24, "Ga 4s": 8, "the rest": 42}, "states_at_the_fermi_level_per_eV_per_atom_of_its_element": {"Au 5d": 0.078, "Ga 4s": 0.12, "Ga 4p": 0.36}}, "structure": {"cell": {"a": 4.791, "b": 8.943, "c": 5.21, "beta": 109.68}, "sites": [["Au", "2e", 0.0767, 0.25, 0.3358], ["Au", "4f", 0.0305, 0.5923, 0.2237], ["Au", "4f", 0.4633, 0.5828, 0.7519], ["Ga", "2e", 0.5012, 0.25, 0.8066]], "relaxed_in": "r²SCAN", "starting_structure": "a calculated one from the Alexandria database"}, "ground_state": {"method": "r²SCAN", "program": "our DFT code", "energy_above_hull_meV_per_atom": 43, "magnetic_order": "none"}, "notes_on_the_results": {"notes": ["Within 1.5 eV of the Fermi level the density of states, per eV and atom and averaged over about 0.1 eV, is highest (0.35) at the lower end of that range. Within 1.5 eV of the Fermi level it is lowest (0.24) at −0.05 eV.", "The rest of the states lies in shells that aren't named, such as most elements' outer s, or in no orbital, as between the atoms. At the Fermi level it is so large that the named shells are a poor description. Most metals' empty p shells aren't projected on, so their neighbours' counts and shares take in part of that weight."]}, "run_times": {"this_property": ["Our DFT code, r²SCAN single point with density of states (12 atoms, 224 k-points, 1,680-point k-mesh for the density of states): 51 s on 16 vCPUs (AMD EPYC)."]}}